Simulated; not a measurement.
{"formula": "CaB4O6F2", "space_group": "P-1", "property": "Seebeck coefficient against doping and temperature", "of": {"carriers": "electrons"}, "method": {"name": "Boltzmann equation at a constant relaxation time, on HSE06's bands with spin–orbit coupling, as our own script fitted them to its levels and r²SCAN's", "program": "The DFT code and BoltzTraP2 26.3.1", "known_error": "In our only tests with gaps over 1 eV in r²SCAN, on three oxides and TiCoSb, whose gaps reach 2.2 eV, it fell short of all 14 measured coefficients, typically by a third. Our checks add no k-points between the lines that a note describes, so a value can occasionally be off by several times what they show, above all where many bands cross near an edge, as in a supercell."}, "notes": ["Each mass is that of one parabolic band with as many electrons and the same conductivity or Seebeck coefficient.", "The values without an axis are for grains of all orientations side by side. In so low a symmetry the axes are the conductivity's principal ones, which are found anew at each doping and temperature.", "While one sign of carrier conducts, the coefficient depends on how the relaxation time changes with energy, and not on its length. The second set of values has scattering in proportion to the density of states, which in doped crystals missed measurements by more, nearly always falling short, and sometimes had the wrong sign.", "The highest power factor is sought among the dopings of 10¹⁷ to 10²¹ per cm³ that give the coefficient the carriers' own sign, and leave the Fermi level within 0.5 eV of the gap.", "Doping only moves the Fermi level in the static crystal's bands, which is crude at 10²¹ per cm³. Phonon drag and polarons are left out, and whether the crystal can be so doped or so heated isn't calculated.", "The remaining notes are on the crystal's structure and ground state.", "The gap in r²SCAN is typically 20 to 30% too narrow, by our tests."], "caution": "Some of these results are doubtful; see the notes after them.", "values": {"net_doping_per_cm3": [1e+18, 1e+19, 1e+20, 1e+21], "seebeck_coefficient_microvolt_per_K": {"300 K": [-440, -247, -88, null], "600 K": [-531, -334, -152, -41], "900 K": [-584, -386, -197, -59]}, "seebeck_coefficient_with_scattering_by_density_of_states_microvolt_per_K": {"300 K": [-396, -205, -61, null], "600 K": [-484, -289, -114, -21], "900 K": [-535, -338, -154, -30]}, "seebeck_coefficient_by_axis_microvolt_per_K": {"best conducting": {"300 K": [-441, -248, -89, null], "600 K": [-532, -335, -153, -42], "900 K": [-585, -388, -199, -61]}, "second": {"300 K": [-440, -247, -88, null], "600 K": [-530, -334, -152, -42], "900 K": [-583, -386, -197, -60]}, "third": {"300 K": [-440, -247, -88, null], "600 K": [-530, -333, -151, -40], "900 K": [-582, -385, -196, -57]}}, "conductivity_over_relaxation_time_1e18_per_ohm_m_s": {"300 K": [0.043, 0.43, 4.2, null], "600 K": [0.042, 0.42, 4.1, 36], "900 K": [0.041, 0.41, 4.0, 36]}, "conductivity_over_relaxation_time_by_axis_1e18_per_ohm_m_s": {"best conducting": {"300 K": [0.054, 0.54, 5.3, null], "600 K": [0.053, 0.53, 5.3, 48], "900 K": [0.053, 0.53, 5.2, 47]}, "second": {"300 K": [0.038, 0.38, 3.7, null], "600 K": [0.037, 0.37, 3.6, 32], "900 K": [0.036, 0.36, 3.5, 31]}, "third": {"300 K": [0.036, 0.36, 3.5, null], "600 K": [0.035, 0.35, 3.4, 29], "900 K": [0.034, 0.34, 3.3, 29]}}, "fermi_level_above_the_conduction_band_bottom_eV": {"300 K": [-0.07, 0.0, 0.11, null], "600 K": [-0.19, -0.07, 0.09, 0.5], "900 K": [-0.33, -0.15, 0.06, 0.49]}, "conductivity_mass_in_electron_masses": {"300 K": [0.66, 0.66, 0.67, null], "600 K": [0.67, 0.67, 0.69, 0.78], "900 K": [0.69, 0.69, 0.7, 0.79]}, "seebeck_mass_in_electron_masses": {"300 K": [0.66, 0.66, 0.67, null], "600 K": [0.67, 0.67, 0.67, 0.69], "900 K": [0.67, 0.67, 0.67, 0.67]}, "highest_power_factor_over_relaxation_time_1e10_W_per_m_K2_s": {"300 K": 3.5, "600 K": 9.6, "900 K": 17}, "doping_at_that_power_factor_per_cm3": {"300 K": 5e+19, "600 K": 1e+20, "900 K": 2e+20}, "seebeck_coefficient_at_that_power_factor_microvolt_per_K": {"300 K": -128, "600 K": -134, "900 K": -135}, "gap_of_these_bands_eV": 7.73}, "structure": {"cell": {"a": 6.465, "b": 6.485, "c": 8.766, "alpha": 98.56, "beta": 98.55, "gamma": 119.53}, "sites": [["Ca", "2i", 0.1298, 0.3847, 0.2566], ["B", "2i", 0.0101, 0.2506, 0.8174], ["B", "2i", 0.2738, 0.1205, 0.7223], ["B", "2i", 0.3367, 0.5108, 0.693], ["B", "2i", 0.4488, 0.0407, 0.2638], ["O", "2i", 0.0532, 0.0578, 0.7538], ["O", "2i", 0.1633, 0.4803, 0.7841], ["O", "2i", 0.2439, 0.8158, 0.2371], ["O", "2i", 0.3231, 0.9363, 0.7118], ["O", "2i", 0.4278, 0.3442, 0.7022], ["O", "2i", 0.4425, 0.2471, 0.266], ["F", "2i", 0.0607, 0.2832, 0.9904], ["F", "2i", 0.2138, 0.4548, 0.5237]], "relaxed_in": "r²SCAN", "starting_structure": "a calculated one from the Open Quantum Materials Database"}, "ground_state": {"method": "r²SCAN", "program": "dft", "energy_above_hull_meV_per_atom": 1, "magnetic_order": "none"}, "notes_on_the_results": {"notes": ["The bands are r²SCAN's, corrected by a fit to HSE06's own levels at 40 k-points. Near the edges the fit misses a point that is left out of it by about 1 meV, on average.", "The bands have a gap of 7.73 eV, against a gap of 6.51 eV in r²SCAN with spin–orbit coupling.", "Within 0.3 eV of their bottom, the conduction bands have minima at Γ (one valley).", "The sums count the calculated bands' states within 1.2 eV of the band edges, with BoltzTraP2's limit on the Fermi function's argument (fd._FD_XMAX) set to 60. For the second set, our script finds the mean squared velocity at each energy in bins of 0.005 meV, on up to eight randomly shifted k-meshes.", "BoltzTraP2 interpolated the bands from 772 k-points that symmetry leaves distinct, and misses further points near the edges by about 1 meV. The crystal's lattice planes lie up to 8.4 Å apart, so each k-point near a band edge was put on a line of 16 across the zone, at right angles to those planes. As a check, the sums were repeated with lines of half as many, and with a Fourier series that is smoother from one line to the next, each time with other random shifts. That changes the given tables of Seebeck coefficients and conductivities by 2% or less, with a coefficient's size taken as at least 86 μV/K and at most 500.", "A null Seebeck coefficient at one doping is where the Fermi level would lie over 0.5 eV beyond the gap, which wasn't calculated."]}, "run_times": {"this_property": ["r²SCAN+SOC single point with band energies, 6 runs (26 atoms, 48 k-points): from 22 s (bands at 4 k-points) to 58 s (bands at 74 k-points) on 16 vCPUs (AMD EPYC), summing to 4.2 min.", "Gaussian-process model of a hybrid's correction to the bands, 3 runs: 2 to 3 s each on 4 vCPUs (AMD EPYC), summing to 8 s.", "HSE06+SOC single point with band energies, 3 runs (26 atoms, 18 k-points, light settings): from 70 s (bands at 12 k-points) to 72 s (bands at 9 k-points) on 32 vCPUs (AMD EPYC), summing to 3.5 min.", "r²SCAN+SOC single point with band energies, 6 runs (26 atoms, 48 k-points): from 2.1 min (bands at 94 k-points) to 2.6 min (bands at 93 k-points) on 16 vCPUs (Intel Xeon), summing to 14 min.", "BoltzTraP2, band interpolation and Boltzmann transport, 3 runs (26 atoms, 12 bands): from 31 s (536 irreducible k-points) to 43 s (772 irreducible k-points) on 4 vCPUs (AMD EPYC), summing to 1.8 min.", "BoltzTraP2, band interpolation and search for valleys (26 atoms, 12 bands, 216 irreducible k-points): 5 s on 4 vCPUs (AMD EPYC).", "Together these used 6.8 vCPU-hours."]}}